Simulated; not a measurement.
{"material": "amorphous SiO₂/largely crystalline HfO₂ with an oxide layer of 75% Tb and 25% Y", "family": "dipole layers between amorphous silica and largely crystalline hafnia", "design": {"dopant": "Tb", "codopant": "Y", "share": 25}, "added_cations_1e14_per_cm2": {"Tb": 5.44, "Y": 1.81}, "method": "Learned potentials made this structure. NEP89 quenched the two films, and PET-MAD relaxed them, and then, with every mass set to 25 u, melted the middle of the stack at 5000 K, held it at 3200 K for 4.5 ps, cooled it to 1400 K in 9 ps and then to 100 K, and relaxed it. r²SCAN in our DFT code at 500 eV (PAW, Γ point, dipole correction) then relaxed it for up to 12 steps, towards 0.12 eV/Å. Atoms tagged 0 stayed where the potentials put them, and those tagged 2 moved as one body. The undoped stacks' and crystalline oxides' values were calculated beforehand in our DFT code, with the same PAW files. A threshold shift is the vacuum step of a blank, which is the same stack with a layer of HfO₂, less this stack's. The learned potential is poor for open 4f shells, so it melted Y in place of Tb, and only the DFT relaxation tells the two apart. There Tb is trivalent, with its 4f electrons held in the core, so their levels are left out of the gap.", "check_against_measurements": "This method missed its check: for six elements, differences between mean shifts were 0.32 V off, where 0.25 was allowed and predicting no change gives 0.44. That supports a large change's direction, and not its size. The other quantities are unchecked. No measured shift was compared for Tb. Measured with Y alone, in other stacks: −0.14 V for 0.1 nm of its oxide, and −0.22 V for 0.7 nm (Zheng et al., IEEE Transactions on Electron Devices, 2022).", "limits": "There is no silicon channel, gate metal or fixed charge, and the layer was put at the interface by hand. The potentials have no explicit long-range electrostatics. PET-MAD's energies favour large dipoles more than r²SCAN's do, so it probably exaggerates differences between layers. The slab's free faces can set its gap. The melt's height is fixed by an assumed volume for each oxide, which the added thickness mostly repeats.", "note": "This is one small glass. Its step scatters from glass to glass by 0.6 to 1.2 V, depending on the layer, so only the mean of many is a prediction. A state's shares are as our DFT code divides it among the atoms, and another division would give other shares.", "caution": "Some of these results are doubtful; see the notes after them.", "zero_of_the_shifts": "The blank only adds HfO₂ to HfO₂, which should shift nothing, yet its vacuum step lies 0.26 ± 0.05 V from that of the stack with no layer, for an unknown cause. So the zero of these shifts is unsure by about that much, and those from the blank were mostly more negative than the measured ones.", "threshold_shift_of_all_cells_V": {"mean": -0.45, "standard_error": 0.07, "cells": 126, "mean_from_the_stack_with_no_layer": -0.193}, "r2SCAN": {"vacuum_step_hafnia_less_silica_eV": -0.768, "slab_gap_eV": 4.465, "highest_filled_state_shares": {"O": 0.95, "Si": 0.0, "Hf": 0.04, "Tb": 0.0, "Y": 0.0}, "lowest_empty_state_shares": {"O": 0.41, "Si": 0.0, "Hf": 0.58, "Tb": 0.0, "Y": 0.0}, "threshold_shift_V": -0.66, "largest_force_left_eV_per_angstrom": 0.091, "dopants": {"Tb": {"effective_coordination_number": 4.98, "oxygen_bond_angstrom": 2.249, "share_of_its_oxygens_on_Si": 0.66, "share_of_its_oxygens_on_Hf": 0.52}, "Y": {"effective_coordination_number": 5.41, "oxygen_bond_angstrom": 2.251, "share_of_its_oxygens_on_Si": 0.45, "share_of_its_oxygens_on_Hf": 0.55}}, "Si_O_Si_bridges": 37, "oxygens_on_one_Si": 22, "O_O_bonds": 0}, "structure_from_the_learned_potentials": {"cell_angstrom": [10.5, 10.5, 29.0], "elements": "O Si Si Si O O O Si O O O Si Si O Si O Si Si Si O Si O O Si O O O Si Si O O O O O Si O O Si O O Si O O O O Si O O Si O O O O Si O Si O O O Si Si O O Si O O O O O O O O O O O O O O O Hf O O O Hf O O O Hf O O Hf O Hf O O O O Hf O O O Hf O O Hf O O Hf Hf Hf O O O Hf O Hf O O O O O Hf Hf Hf Hf O O O Hf Hf O O Hf O O O Hf Hf Hf O Hf O O O Tb O O Y O O Tb O O O Tb Y O Tb O Tb Tb O O O", "tags": "00111100000110111001000110100110001110100111110011010100111110001101111012212111111212121221211121122221122121122121221212122111122212221121222111111111111111111111", "positions_angstrom": [[3.377, 3.662, 5.746], [4.443, 4.417, 6.73], [7.05, 6.442, 8.882], [1.069, 1.789, 11.441], [8.851, 8.399, 14.574], [4.685, 7.279, 12.355], [4.053, 10.207, 8.195], [3.452, 9.07, 7.192], [10.32, 10.194, 5.56], [0.429, 7.787, 6.843], [9.6, 4.135, 7.058], [4.135, 8.628, 15.603], [4.177, 9.995, 9.847], [0.727, 4.237, 5.102], [6.268, 2.978, 16.724], [5.602, 9.552, 10.444], [9.426, 8.518, 9.914], [1.226, 7.245, 8.192], [0.24, 4.218, 8.176], [5.824, 4.873, 12.576], [5.361, 7.169, 6.675], [0.87, 9.965, 8.015], [9.397, 2.346, 5.069], [8.375, 9.943, 14.409], [3.669, 0.945, 10.332], [4.699, 8.564, 6.288], [8.173, 4.243, 11.384], [9.644, 3.925, 5.471], [10.428, 0.563, 8.69], [1.221, 0.818, 12.742], [9.238, 10.023, 9.242], [4.219, 6.012, 6.607], [7.773, 5.666, 7.702], [6.551, 6.678, 5.682], [3.981, 2.136, 11.337], [8.028, 4.351, 14.0], [10.067, 3.832, 9.566], [0.819, 9.331, 6.515], [5.454, 7.623, 15.646], [2.749, 7.837, 8.03], [1.814, 3.294, 5.949], [7.778, 6.584, 12.558], [2.416, 2.764, 11.494], [2.895, 7.638, 15.621], [1.558, 7.736, 12.842], [4.444, 5.656, 12.256], [6.019, 4.172, 6.338], [0.948, 5.666, 8.288], [0.513, 1.1, 14.284], [0.666, 1.218, 9.98], [9.992, 1.498, 7.436], [9.218, 8.669, 11.496], [1.41, 1.772, 5.539], [4.789, 4.449, 9.71], [2.364, 9.515, 6.064], [7.235, 5.285, 6.192], [4.135, 9.469, 14.147], [5.01, 3.094, 10.538], [0.31, 7.809, 9.458], [9.757, 4.144, 11.126], [7.449, 5.004, 12.666], [4.112, 3.984, 8.255], [5.928, 7.349, 8.202], [10.37, 1.303, 5.855], [6.197, 5.306, 9.679], [10.402, 2.837, 11.894], [1.483, 3.366, 7.547], [8.06, 7.479, 9.653], [3.062, 9.047, 10.592], [0.092, 5.347, 11.778], [3.866, 5.341, 10.744], [8.346, 4.826, 5.076], [10.466, 1.52, 18.098], [3.373, 5.347, 22.113], [10.372, 0.096, 22.11], [8.884, 3.986, 20.03], [6.872, 7.874, 21.923], [5.173, 6.701, 20.304], [3.482, 6.349, 18.231], [3.294, 7.79, 19.824], [3.364, 1.282, 18.271], [7.824, 3.046, 16.32], [4.201, 9.761, 16.765], [10.373, 3.873, 23.499], [1.872, 9.076, 19.266], [8.621, 2.579, 23.87], [8.608, 6.767, 20.239], [1.623, 1.21, 22.393], [6.418, 1.884, 18.075], [5.122, 7.832, 23.879], [3.373, 3.872, 23.496], [0.331, 2.71, 14.612], [5.124, 1.209, 22.393], [8.659, 9.269, 19.929], [1.629, 6.683, 20.275], [4.864, 3.901, 19.781], [3.371, 2.62, 21.91], [10.477, 2.761, 19.624], [10.21, 4.226, 17.779], [1.626, 5.019, 23.93], [3.373, 0.094, 22.107], [8.623, 6.465, 22.41], [1.622, 2.579, 23.864], [6.795, 9.495, 18.127], [3.144, 8.614, 12.495], [8.623, 10.276, 23.927], [10.374, 5.349, 22.118], [6.928, 8.246, 19.83], [10.372, 9.129, 23.506], [3.314, 2.52, 19.829], [6.894, 6.88, 18.316], [5.123, 2.578, 23.865], [10.365, 2.624, 21.912], [5.088, 0.187, 18.396], [5.123, 5.018, 23.929], [10.434, 8.225, 19.622], [10.364, 7.876, 21.924], [8.62, 7.833, 23.885], [1.572, 1.522, 20.338], [6.871, 2.622, 21.911], [8.475, 5.871, 16.519], [8.622, 1.212, 22.396], [6.976, 2.846, 19.878], [5.125, 6.461, 22.407], [6.874, 3.871, 23.498], [10.162, 9.314, 17.857], [4.866, 9.176, 19.704], [1.354, 0.334, 15.386], [9.264, 4.285, 15.588], [3.373, 9.127, 23.502], [6.875, 5.347, 22.115], [1.624, 10.274, 23.924], [8.73, 5.498, 18.61], [5.122, 10.274, 23.925], [1.62, 7.833, 23.877], [8.625, 5.02, 23.931], [5.33, 5.459, 18.668], [1.489, 5.378, 18.052], [6.873, 9.127, 23.505], [5.185, 1.379, 20.252], [1.623, 6.462, 22.407], [6.874, 0.094, 22.11], [3.37, 7.872, 21.922], [8.518, 1.505, 20.096], [6.926, 8.462, 11.733], [4.533, 1.707, 12.75], [5.338, 4.406, 16.801], [10.001, 7.165, 13.104], [1.819, 3.871, 19.339], [7.178, 10.019, 13.27], [5.542, 0.701, 14.274], [0.001, 5.502, 14.506], [7.03, 4.358, 18.569], [7.613, 10.264, 15.806], [1.334, 4.302, 13.423], [1.519, 0.058, 17.518], [9.526, 0.488, 14.047], [8.622, 0.289, 18.138], [3.406, 5.195, 13.424], [7.488, 7.908, 16.375], [3.873, 5.695, 15.592], [5.348, 2.089, 15.773], [10.457, 6.71, 18.305], [2.119, 4.818, 16.306]]}, "structure_after_r2SCAN": {"cell_angstrom": [10.5, 10.5, 29.0], "elements": "O Si Si Si O O O Si O O O Si Si O Si O Si Si Si O Si O O Si O O O Si Si O O O O O Si O O Si O O Si O O O O Si O O Si O O O O Si O Si O O O Si Si O O Si O O O O O O O O O O O O O O O Hf O O O Hf O O O Hf O O Hf O Hf O O O O Hf O O O Hf O O Hf O O Hf Hf Hf O O O Hf O Hf O O O O O Hf Hf Hf Hf O O O Hf Hf O O Hf O O O Hf Hf Hf O Hf O O O Tb O O Y O O Tb O O O Tb Y O Tb O Tb Tb O O O", "tags": "00111100000110111001000110100110001110100111110011010100111110001101111012212111111212121221211121122221122121122121221212122111122212221121222111111111111111111111", "positions_angstrom": [[3.377, 3.662, 5.746], [4.443, 4.417, 6.73], [7.048, 6.44, 8.88], [1.013, 1.863, 11.429], [8.86, 8.48, 14.537], [4.669, 7.324, 12.281], [4.053, 10.207, 8.195], [3.452, 9.07, 7.192], [10.32, 10.194, 5.56], [0.429, 7.787, 6.843], [9.6, 4.135, 7.058], [4.069, 8.638, 15.557], [4.127, 10.065, 9.844], [0.727, 4.237, 5.102], [6.223, 2.958, 16.652], [5.54, 9.641, 10.478], [9.418, 8.527, 9.893], [1.226, 7.245, 8.192], [0.24, 4.218, 8.176], [5.802, 4.925, 12.525], [5.361, 7.169, 6.675], [0.87, 9.965, 8.015], [9.397, 2.346, 5.069], [8.36, 10.012, 14.372], [3.603, 1.037, 10.234], [4.699, 8.564, 6.288], [8.146, 4.338, 11.324], [9.644, 3.925, 5.471], [10.428, 0.563, 8.69], [1.179, 0.902, 12.728], [9.228, 10.021, 9.211], [4.219, 6.012, 6.607], [7.773, 5.666, 7.702], [6.551, 6.678, 5.682], [3.904, 2.184, 11.29], [7.973, 4.312, 13.936], [10.054, 3.852, 9.558], [0.819, 9.331, 6.515], [5.404, 7.655, 15.583], [2.749, 7.837, 8.03], [1.814, 3.294, 5.949], [7.757, 6.626, 12.594], [2.355, 2.838, 11.437], [2.842, 7.634, 15.544], [1.582, 7.675, 12.785], [4.424, 5.704, 12.206], [6.019, 4.172, 6.338], [0.948, 5.666, 8.288], [0.485, 1.177, 14.265], [0.621, 1.239, 9.986], [9.992, 1.498, 7.436], [9.216, 8.696, 11.471], [1.41, 1.772, 5.539], [4.776, 4.469, 9.702], [2.364, 9.515, 6.064], [7.235, 5.285, 6.192], [4.096, 9.478, 14.106], [4.99, 3.132, 10.556], [0.296, 7.808, 9.446], [9.732, 4.209, 11.104], [7.424, 5.044, 12.636], [4.112, 3.984, 8.255], [5.928, 7.349, 8.202], [10.37, 1.303, 5.855], [6.185, 5.313, 9.668], [10.343, 2.899, 11.888], [1.483, 3.366, 7.547], [8.053, 7.486, 9.643], [2.996, 9.133, 10.574], [0.07, 5.41, 11.745], [3.842, 5.384, 10.697], [8.346, 4.826, 5.076], [10.455, 1.533, 17.998], [3.348, 5.339, 22.019], [10.347, 0.088, 22.016], [8.879, 3.983, 19.934], [6.847, 7.866, 21.828], [5.134, 6.692, 20.215], [3.459, 6.323, 18.111], [3.261, 7.769, 19.73], [3.346, 1.296, 18.191], [7.778, 3.039, 16.253], [4.1, 9.743, 16.739], [10.348, 3.865, 23.404], [1.845, 9.071, 19.206], [8.596, 2.571, 23.776], [8.584, 6.767, 20.15], [1.597, 1.201, 22.298], [6.374, 1.889, 17.998], [5.096, 7.823, 23.784], [3.348, 3.863, 23.401], [0.308, 2.778, 14.597], [5.099, 1.2, 22.298], [8.626, 9.266, 19.819], [1.608, 6.664, 20.173], [4.838, 3.894, 19.71], [3.346, 2.612, 21.815], [10.463, 2.751, 19.531], [10.175, 4.237, 17.654], [1.601, 5.011, 23.835], [3.347, 0.085, 22.013], [8.597, 6.457, 22.316], [1.597, 2.571, 23.769], [6.746, 9.491, 18.041], [3.116, 8.638, 12.458], [8.598, 10.268, 23.832], [10.348, 5.341, 22.023], [6.89, 8.248, 19.749], [10.346, 9.12, 23.411], [3.286, 2.53, 19.744], [6.855, 6.879, 18.249], [5.097, 2.57, 23.77], [10.34, 2.616, 21.817], [5.051, 0.185, 18.336], [5.098, 5.01, 23.834], [10.409, 8.221, 19.529], [10.338, 7.868, 21.83], [8.595, 7.824, 23.79], [1.548, 1.523, 20.241], [6.846, 2.614, 21.816], [8.398, 5.873, 16.446], [8.597, 1.204, 22.301], [6.956, 2.839, 19.797], [5.1, 6.452, 22.312], [6.849, 3.863, 23.404], [10.159, 9.317, 17.774], [4.832, 9.162, 19.63], [1.336, 0.384, 15.336], [9.21, 4.291, 15.543], [3.348, 9.119, 23.408], [6.849, 5.339, 22.02], [1.599, 10.266, 23.829], [8.697, 5.5, 18.532], [5.096, 10.266, 23.83], [1.595, 7.824, 23.782], [8.599, 5.012, 23.836], [5.306, 5.448, 18.604], [1.449, 5.377, 17.926], [6.848, 9.118, 23.41], [5.159, 1.363, 20.163], [1.598, 6.454, 22.312], [6.848, 0.086, 22.016], [3.345, 7.864, 21.827], [8.495, 1.5, 19.997], [6.905, 8.506, 11.716], [4.418, 1.707, 12.7], [5.314, 4.383, 16.747], [9.987, 7.229, 13.088], [1.8, 3.864, 19.201], [7.194, 10.081, 13.204], [5.5, 0.711, 14.193], [-0.102, 5.563, 14.469], [7.001, 4.367, 18.524], [7.561, 10.312, 15.75], [1.307, 4.396, 13.428], [1.518, 0.068, 17.46], [9.486, 0.592, 14.045], [8.6, 0.294, 18.035], [3.4, 5.235, 13.373], [7.44, 7.935, 16.319], [3.887, 5.698, 15.542], [5.281, 2.081, 15.714], [10.428, 6.712, 18.206], [2.063, 4.841, 16.157]]}, "notes_on_the_results": {"known_limit": "Where our DFT code holds a lanthanide's 4f shell in the core, it uses pslibrary's PAW files with an added f projector. That projector was set by agreement with VASP, so a repeat in VASP isn't wholly independent. "}, "run_times": ["melt and quench of 2 cells with the learned potential PET-MAD, 64 runs (164 atoms): 2,499 to 4,549 s each on 4 vCPUs (AMD EPYC, Intel Xeon).", "r²SCAN relaxation in our DFT code, 127 runs (164 atoms): 147 to 1,082 s each on 16 vCPUs (AMD EPYC, Intel Xeon).", "HSE06 single point in our DFT code, 4 runs (164 atoms): 562 to 1,181 s each on 16 vCPUs (AMD EPYC, Intel Xeon)."]}